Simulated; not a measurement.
{"series": "Ions by the loss of NH2 from Hf(NH2)X, in the gas", "what_changes": "the ligand X", "about": "These values are gathered from the members' own records, and the series may have further members that aren't given here. A pair of members is compared in the methods that have both. The methods disagree on it if two put it in opposite orders, each by more than any stated margin, and it's otherwise too close to tell if one is within that margin. Signs are counted likewise. A percentage is null where the mean size is within the margin. Agreement between methods doesn't show that they're right.", "quantities": [{"quantity": "the threshold at 0 K of dissociative attachment, with the electron on what is lost, in eV", "methods_and_checks": ["A threshold is the least energy that an electron has to bring for the parts at rest, with no barrier or resonance calculated, and a negative one means that the step gives out energy. Single points in PySCF, in a triple-zeta basis with diffuse functions (quadruple zeta for CCSD(T)), on ωB97X-D3(BJ) structures, with a shared spin–orbit shift and, unless the value is vertical, zero-point energy. A member may never have been made. Each ion has the lowest form that any start reached. Other isomers weren't searched for, and may lie lower. Thresholds of attachment aren't checked against measurements."], "members": [{"member": "e⁻ + HfCp(NH2) → HfCp + NH2⁻ (X = Cp)", "note": "In ωB97M-V, HfCp(NH2) is a mixture of spins (⟨S²⟩ is 0.29, against 0.00 for a pure singlet), and no energy is corrected for that. In the reference determinant of CCSD(T), HfCp is a mixture of spins (⟨S²⟩ is 0.97, against 0.75 for a pure doublet), which makes CCSD(T) and B2GP-PLYP-D3(BJ) less sure.", "ωB97M-V": 3.85, "PBE0-D3(BJ)": 3.87, "r²SCAN-D4": 3.88, "B2GP-PLYP-D3(BJ)": 3.88, "CCSD(T)": 3.66}, {"member": "e⁻ + HfF(NH2) → HfF + NH2⁻ (X = F)", "ωB97M-V": 3.71, "PBE0-D3(BJ)": 3.78, "r²SCAN-D4": 3.84, "B2GP-PLYP-D3(BJ)": 3.79, "CCSD(T)": 3.72}, {"member": "e⁻ + HfCl(NH2) → HfCl + NH2⁻ (X = Cl)", "note": "In the reference determinant of B2GP-PLYP-D3(BJ), HfCl is a mixture of spins (⟨S²⟩ is 0.90, against 0.75 for a pure doublet), which makes B2GP-PLYP-D3(BJ) less sure.", "ωB97M-V": 3.87, "PBE0-D3(BJ)": 3.98, "r²SCAN-D4": 4.01, "B2GP-PLYP-D3(BJ)": 3.95, "CCSD(T)": 3.85}, {"member": "e⁻ + Hf(NH2)2 → Hf(NH2) + NH2⁻ (X = NH2, amido)", "ωB97M-V": 3.75, "PBE0-D3(BJ)": 3.81, "r²SCAN-D4": 3.64, "B2GP-PLYP-D3(BJ)": 3.83, "CCSD(T)": 3.75}, {"member": "e⁻ + Hf(NH2)(NMe2) → Hf(NMe2) + NH2⁻ (X = NMe2, dimethylamido)", "ωB97M-V": 3.74, "PBE0-D3(BJ)": 3.79, "r²SCAN-D4": 3.64, "B2GP-PLYP-D3(BJ)": 3.82, "CCSD(T)": 3.75}], "agreement": {"margin": 0.05, "all methods": {"on_each_member's_sign": {"agree": 5, "disagree": 0}, "on_each_pair's_order": {"agree": 3, "disagree": 3, "too_close_to_tell": 4}}, "PBE0-D3(BJ) against ωB97M-V": {"on_each_member's_sign": {"agree": 5, "disagree": 0}, "on_each_pair's_order": {"agree": 6, "disagree": 0, "too_close_to_tell": 4}, "mean_difference": 0.062, "mean_absolute_difference_as_percent_of_the_mean_size": 1.6, "mean_absolute_difference_in_changes_between_members_as_percent_of_their_mean_size": 46.5}, "r²SCAN-D4 against ωB97M-V": {"on_each_member's_sign": {"agree": 5, "disagree": 0}, "on_each_pair's_order": {"agree": 5, "disagree": 0, "too_close_to_tell": 5}, "mean_difference": 0.018, "mean_absolute_difference_as_percent_of_the_mean_size": 2.7, "mean_absolute_difference_in_changes_between_members_as_percent_of_their_mean_size": 169.8}, "B2GP-PLYP-D3(BJ) against ωB97M-V": {"on_each_member's_sign": {"agree": 5, "disagree": 0}, "on_each_pair's_order": {"agree": 5, "disagree": 0, "too_close_to_tell": 5}, "mean_difference": 0.07, "mean_absolute_difference_as_percent_of_the_mean_size": 1.8, "mean_absolute_difference_in_changes_between_members_as_percent_of_their_mean_size": 23.3}, "CCSD(T) against ωB97M-V": {"on_each_member's_sign": {"agree": 5, "disagree": 0}, "on_each_pair's_order": {"agree": 3, "disagree": 3, "too_close_to_tell": 4}, "mean_difference": -0.038, "mean_absolute_difference_as_percent_of_the_mean_size": 1.2, "mean_absolute_difference_in_changes_between_members_as_percent_of_their_mean_size": 100.0}}}, {"quantity": "the threshold at 0 K of dissociative ionisation, in eV", "methods_and_checks": ["A threshold is the least energy that an electron has to bring for the parts at rest, with no barrier or resonance calculated, and a negative one means that the step gives out energy. Single points in PySCF, in a triple-zeta basis with diffuse functions (quadruple zeta for CCSD(T)), on ωB97X-D3(BJ) structures, with a shared spin–orbit shift and, unless the value is vertical, zero-point energy. A member may never have been made. Each ion has the lowest form that any start reached. Other isomers weren't searched for, and may lie lower. The check that follows covers only the members that are marked as within it. On 16 measured thresholds of dissociative ionisation (of halomethanes, three hydrides and three carbonyls), ωB97M-V is off by a mean of 0.25 eV (2.1%), which passes the limit of 3% that was set beforehand, as do its trends."], "members": [{"member": "e⁻ + HfCp(NH2) → HfCp⁺ + NH2 + 2 e⁻ (X = Cp)", "note": "The methods disagree on the spin of HfCp⁺: the triplet is lower in PBE0-D3(BJ) and r²SCAN-D4, by up to 0.08 eV. The relaxed HfCp⁺ is taken as the singlet in every method. In ωB97M-V, HfCp(NH2) is a mixture of spins (⟨S²⟩ is 0.29, against 0.00 for a pure singlet), and no energy is corrected for that. Its own record has more doubts.", "ωB97M-V": 10.49, "PBE0-D3(BJ)": 10.32, "r²SCAN-D4": 10.31, "B2GP-PLYP-D3(BJ)": 10.46, "CCSD(T)": 10.54}, {"member": "e⁻ + HfF(NH2) → HfF⁺ + NH2 + 2 e⁻ (X = F)", "note": "In ωB97M-V, HfF⁺ is a mixture of spins (⟨S²⟩ is 0.38, against 0.00 for a pure singlet), and no energy is corrected for that.", "ωB97M-V": 11.53, "PBE0-D3(BJ)": 11.44, "r²SCAN-D4": 11.39, "B2GP-PLYP-D3(BJ)": 11.58, "CCSD(T)": 11.66}, {"member": "e⁻ + HfCl(NH2) → HfCl⁺ + NH2 + 2 e⁻ (X = Cl)", "note": "In ωB97M-V, HfCl⁺ is a mixture of spins (⟨S²⟩ is 0.39, against 0.00 for a pure singlet), and no energy is corrected for that.", "ωB97M-V": 11.53, "PBE0-D3(BJ)": 11.44, "r²SCAN-D4": 11.37, "B2GP-PLYP-D3(BJ)": 11.57, "CCSD(T)": 11.65}, {"member": "e⁻ + Hf(NH2)2 → Hf(NH2)⁺ + NH2 + 2 e⁻ (X = NH2, amido)", "note": "In ωB97M-V, Hf(NH2)⁺ is a mixture of spins (⟨S²⟩ is 0.18, against 0.00 for a pure singlet), and no energy is corrected for that.", "ωB97M-V": 10.67, "PBE0-D3(BJ)": 10.6, "r²SCAN-D4": 10.39, "B2GP-PLYP-D3(BJ)": 10.75, "CCSD(T)": 10.79}, {"member": "e⁻ + Hf(NH2)(NMe2) → Hf(NMe2)⁺ + NH2 + 2 e⁻ (X = NMe2, dimethylamido)", "note": "In the reference determinant of CCSD(T), Hf(NMe2)⁺ is a mixture of spins (⟨S²⟩ is 0.42, against 0.00 for a pure singlet), which makes CCSD(T) less sure.", "ωB97M-V": 10.31, "PBE0-D3(BJ)": 10.23, "r²SCAN-D4": 10.05, "B2GP-PLYP-D3(BJ)": 10.26, "CCSD(T)": 10.4}], "agreement": {"margin": 0.05, "all methods": {"on_each_member's_sign": {"agree": 5, "disagree": 0}, "on_each_pair's_order": {"agree": 9, "disagree": 0, "too_close_to_tell": 1}}, "PBE0-D3(BJ) against ωB97M-V": {"on_each_member's_sign": {"agree": 5, "disagree": 0}, "on_each_pair's_order": {"agree": 9, "disagree": 0, "too_close_to_tell": 1}, "mean_difference": -0.1, "mean_absolute_difference_as_percent_of_the_mean_size": 0.9, "mean_absolute_difference_in_changes_between_members_as_percent_of_their_mean_size": 6.0}, "r²SCAN-D4 against ωB97M-V": {"on_each_member's_sign": {"agree": 5, "disagree": 0}, "on_each_pair's_order": {"agree": 9, "disagree": 0, "too_close_to_tell": 1}, "mean_difference": -0.204, "mean_absolute_difference_as_percent_of_the_mean_size": 1.9, "mean_absolute_difference_in_changes_between_members_as_percent_of_their_mean_size": 10.9}, "B2GP-PLYP-D3(BJ) against ωB97M-V": {"on_each_member's_sign": {"agree": 5, "disagree": 0}, "on_each_pair's_order": {"agree": 9, "disagree": 0, "too_close_to_tell": 1}, "mean_difference": 0.018, "mean_absolute_difference_as_percent_of_the_mean_size": 0.5, "mean_absolute_difference_in_changes_between_members_as_percent_of_their_mean_size": 9.8}, "CCSD(T) against ωB97M-V": {"on_each_member's_sign": {"agree": 5, "disagree": 0}, "on_each_pair's_order": {"agree": 9, "disagree": 0, "too_close_to_tell": 1}, "mean_difference": 0.102, "mean_absolute_difference_as_percent_of_the_mean_size": 0.9, "mean_absolute_difference_in_changes_between_members_as_percent_of_their_mean_size": 5.5}}}, {"quantity": "the threshold at 0 K of dissociative attachment, with the electron on what remains, in eV", "methods_and_checks": ["A threshold is the least energy that an electron has to bring for the parts at rest, with no barrier or resonance calculated, and a negative one means that the step gives out energy. Single points in PySCF, in a triple-zeta basis with diffuse functions (quadruple zeta for CCSD(T)), on ωB97X-D3(BJ) structures, with a shared spin–orbit shift and, unless the value is vertical, zero-point energy. A member may never have been made. Each ion has the lowest form that any start reached. Other isomers weren't searched for, and may lie lower. Thresholds of attachment aren't checked against measurements."], "members": [{"member": "e⁻ + HfCp(NH2) → HfCp⁻ + NH2 (X = Cp)", "note": "In ωB97M-V, HfCp(NH2) is a mixture of spins (⟨S²⟩ is 0.29, against 0.00 for a pure singlet), and no energy is corrected for that. In the reference determinant of CCSD(T), HfCp⁻ is a mixture of spins (⟨S²⟩ is 2.22, against 2.00 for a pure triplet), which makes CCSD(T) and B2GP-PLYP-D3(BJ) less sure.", "ωB97M-V": 4.29, "PBE0-D3(BJ)": 3.92, "r²SCAN-D4": 3.88, "B2GP-PLYP-D3(BJ)": 4.24, "CCSD(T)": 3.99}, {"member": "e⁻ + HfF(NH2) → HfF⁻ + NH2 (X = F)", "ωB97M-V": 4.39, "PBE0-D3(BJ)": 4.11, "r²SCAN-D4": 4.08, "B2GP-PLYP-D3(BJ)": 4.39, "CCSD(T)": 4.33}, {"member": "e⁻ + HfCl(NH2) → HfCl⁻ + NH2 (X = Cl)", "ωB97M-V": 4.22, "PBE0-D3(BJ)": 4.01, "r²SCAN-D4": 3.95, "B2GP-PLYP-D3(BJ)": 4.24, "CCSD(T)": 4.19}], "agreement": {"margin": 0.05, "all methods": {"on_each_member's_sign": {"agree": 3, "disagree": 0}, "on_each_pair's_order": {"agree": 2, "disagree": 1}}, "PBE0-D3(BJ) against ωB97M-V": {"on_each_member's_sign": {"agree": 3, "disagree": 0}, "on_each_pair's_order": {"agree": 2, "disagree": 1}, "mean_difference": -0.287, "mean_absolute_difference_as_percent_of_the_mean_size": 6.7, "mean_absolute_difference_in_changes_between_members_as_percent_of_their_mean_size": 94.1}, "r²SCAN-D4 against ωB97M-V": {"on_each_member's_sign": {"agree": 3, "disagree": 0}, "on_each_pair's_order": {"agree": 2, "disagree": 1}, "mean_difference": -0.33, "mean_absolute_difference_as_percent_of_the_mean_size": 7.7, "mean_absolute_difference_in_changes_between_members_as_percent_of_their_mean_size": 82.4}, "B2GP-PLYP-D3(BJ) against ωB97M-V": {"on_each_member's_sign": {"agree": 3, "disagree": 0}, "on_each_pair's_order": {"agree": 2, "disagree": 0, "too_close_to_tell": 1}, "mean_difference": -0.01, "mean_absolute_difference_as_percent_of_the_mean_size": 0.5, "mean_absolute_difference_in_changes_between_members_as_percent_of_their_mean_size": 41.2}, "CCSD(T) against ωB97M-V": {"on_each_member's_sign": {"agree": 3, "disagree": 0}, "on_each_pair's_order": {"agree": 2, "disagree": 1}, "mean_difference": -0.13, "mean_absolute_difference_as_percent_of_the_mean_size": 3.0, "mean_absolute_difference_in_changes_between_members_as_percent_of_their_mean_size": 158.8}}}]}